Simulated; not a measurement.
{"material": "amorphous Ta₂Ti₂O₉ on monolayer MoS₂", "family": "amorphous insulators on monolayer channels", "design": {"channel": "MoS2", "host": "Ta", "guest": "Ti", "share": 0.5, "nitrogen": 0}, "what": "one periodic stack of amorphous Ta₂Ti₂O₉ and monolayer MoS₂, with two interfaces", "formula": "Mo12Ta18Ti18H8O85S24", "method": "A stack is periodic, with one perfect trigonal prismatic sheet of 12 formula units between the two faces of a film of the insulator. The film was melted and quenched alone by the learned potential PET-MAD, with every mass set to 25 u, and four hydrogens on each face, which extra anions balance (two H₂O in an oxide). Restraints kept it within 21 Å, the anions apart, and each hydrogen on an anion near its face. That potential, with D3's dispersion, laid the sheet on the film and set the stack's height. Then r²SCAN+rVV10 relaxed its atoms for up to about eight steps at Γ, and r²SCAN at one other k-point lined up the sheet and the film's middle by the potentials at their atoms. The insulator's edges are medians over 6 cells of the glass alone, which PET-MAD quenched and r²SCAN relaxed. They are from PBE0 with 1/ε∞ of exact exchange, in one snapshot of PET-MAD's zero-point and 300 K vibrations. The sheet is cut from the 2H crystal, as r²SCAN+rVV10 relaxes that. Its edges are the free sheet's in HSE06, each moved as spin–orbit coupling moves r²SCAN's. The code is our DFT code, but for the crystal, the spin–orbit shifts and the glass's ε∞, which are VASP's.", "check_against_measurements": {"summary": "This method failed its check, against 20 barriers for holes by photoemission on MoS₂ and WS₂ of one or more layers. A change of insulator was 1.31 eV off (root mean square), where 0.5 was allowed and predicting no change gives 1.28. The values were 1.0 eV off, and the worst, one each of TiO₂ and ZnO, 2.5 eV. Three changes of channel on silica were 0.95 eV off, against 0.57. Six conduction edges by internal photoemission were from 0.4 eV too low to 1.4 eV too high. These figures are from before hydrogen was tethered to the anions in the melt. The channel's gap, which the barrier for electrons subtracts, is unchecked, as are the density, the permittivity and the bonds.", "properties": {}}, "caveats": ["The barriers rest on the dipoles of the film's faces, which the potential and the assumed amount of hydrogen set, and the standard errors leave that out. The potential feels no long-range field, and nothing keeps a film unpolarised. So a stack's barriers are for the film's middle, between faces whose own can differ by 2 eV. An insulator that is grown on a sheet may meet it quite differently, and its screening of the sheet's gap isn't included.", "A stack has a gap if r²SCAN gives it over 0.3 eV at its one k-point. The others are averaged in, and the mean is unsound if they are the majority.", "By our own rule, a cell is partly crystallised if its cations' strongest Bragg peak is over half a perfect crystal's. Glassy ones have 0.15 to 0.4 of it, and some lie between.", "The hybrid's gaps of these glasses can miss those of real films by about 2 eV either way. Silica's is 9.9 eV against a measured 8.9 (Afanas'ev and Stesmans, 2000).", "The quick quench leaves defects in some films, such as molecules of water, or silicon with under four anions."], "against_photoemission": "This very pair wasn't compared. In the check's TiO₂ on monolayer MoS₂, the barrier for holes is within 0.1 eV of one group's measured value. In the check's TiO₂ on multilayer MoS₂, the barrier for holes is 2.49 eV above one group's measured value. Those two groups' measurements conflict by about 2.5 eV, once the calculated change with thickness is allowed for. This design may miss by another amount.", "this_stack": {"electron_barrier_ev": 0.777, "hole_barrier_ev": 2.289, "r2scan_gap_at_one_k_point_ev": 1.944}, "mean_of_all_stacks": {"electron_barrier_ev": 0.649, "hole_barrier_ev": 2.414, "percent_with_a_gap": 100.0}, "partly_crystallised": false, "strongest_bragg_peak_of_the_cations": 0.206, "closest_pair_across_without_hydrogen": {"atoms": "S–O", "angstrom": 2.78}, "hydrogens_on_no_anion": 0, "oxygens_with_two_or_more_hydrogens": 2, "quench_ps": 14.1, "structure_from_learned_potential": {"lattice_angstrom": [[11.0, 0.0, 0.0], [-5.5, 9.526, 0.0], [0.0, 0.0, 26.39]], "sites_fractional": [["Mo", 0.1691, 0.6745, 0.0554], ["S", 0.8353, 0.3409, 0.9971], ["S", 0.8361, 0.3406, 0.1148], ["Mo", 0.336, 0.0068, 0.0555], ["S", 0.0019, 0.6739, 0.9969], ["S", 0.0033, 0.6744, 0.1148], ["Mo", 0.1694, 0.1745, 0.0554], ["S", 0.8371, 0.8423, 0.9974], ["S", 0.8367, 0.842, 0.1151], ["Mo", 0.3369, 0.5086, 0.0548], ["S", 0.0018, 0.1735, 0.9966], ["S", 0.0026, 0.1747, 0.1144], ["Mo", 0.5029, 0.8415, 0.0557], ["S", 0.1688, 0.5079, 0.9964], ["S", 0.1698, 0.5079, 0.114], ["Mo", 0.5038, 0.3414, 0.0553], ["S", 0.1677, 0.0062, 0.9973], ["S", 0.1696, 0.0074, 0.1142], ["Mo", 0.6707, 0.6753, 0.0558], ["S", 0.337, 0.3412, 0.9961], ["S", 0.338, 0.3434, 0.1134], ["Mo", 0.8357, 0.0075, 0.056], ["S", 0.5044, 0.6761, 0.9966], ["S", 0.5026, 0.6747, 0.1144], ["Mo", 0.6695, 0.1738, 0.0559], ["S", 0.3362, 0.8406, 0.9966], ["S", 0.3357, 0.8408, 0.1144], ["Mo", 0.8367, 0.5076, 0.056], ["S", 0.5037, 0.1742, 0.9967], ["S", 0.5024, 0.1744, 0.1144], ["Mo", 0.002, 0.8399, 0.056], ["S", 0.6712, 0.5082, 0.9972], ["S", 0.6698, 0.5079, 0.1147], ["Mo", 0.002, 0.3404, 0.0554], ["S", 0.6697, 0.0077, 0.997], ["S", 0.669, 0.0078, 0.1149], ["Ti", 0.58, 0.3247, 0.2933], ["Ti", 0.8013, 0.722, 0.8449], ["O", 0.3592, 0.6997, 0.5112], ["Ti", 0.2768, 0.5019, 0.5106], ["Ti", 0.1244, 0.6262, 0.3739], ["Ta", 0.3052, 0.4685, 0.3974], ["O", 0.9062, 0.4181, 0.7192], ["O", 0.2353, 0.7687, 0.4179], ["O", 0.7054, 0.4919, 0.7087], ["O", 0.3719, 0.4297, 0.4669], ["O", 0.497, 0.0035, 0.4112], ["O", 0.7556, 0.8343, 0.8085], ["O", 0.9408, 0.0145, 0.3634], ["O", 0.3916, 0.4814, 0.6553], ["O", 0.6909, 0.5181, 0.3055], ["Ti", 0.2406, 0.9228, 0.3168], ["Ti", 0.6113, 0.8663, 0.8074], ["O", 0.2123, 0.5333, 0.351], ["O", 0.4973, 0.5241, 0.7755], ["Ti", 0.0698, 0.5693, 0.7452], ["O", 0.4044, 0.2686, 0.2742], ["O", 0.5316, 0.0529, 0.5719], ["O", 0.645, 0.251, 0.66], ["O", 0.1608, 0.1724, 0.6613], ["O", 0.6383, 0.6634, 0.4776], ["Ti", 0.9333, 0.3705, 0.4532], ["Ta", 0.1254, 0.7459, 0.6389], ["O", 0.4218, 0.2304, 0.6188], ["O", 0.2155, 0.3751, 0.2733], ["Ta", 0.7988, 0.4284, 0.6617], ["Ti", 0.9578, 0.3041, 0.5782], ["Ti", 0.7745, 0.2041, 0.7746], ["O", 0.5707, 0.2337, 0.3521], ["O", 0.8239, 0.1161, 0.726], ["O", 0.5944, 0.8365, 0.5725], ["O", 0.6657, 0.0502, 0.8129], ["Ti", 0.4055, 0.8619, 0.5607], ["O", 0.0663, 0.132, 0.8428], ["Ta", 0.1018, 0.2961, 0.8098], ["O", 0.1414, 0.0756, 0.4591], ["O", 0.4514, 0.5296, 0.5528], ["O", 0.9602, 0.4921, 0.4016], ["O", 0.0359, 0.704, 0.7665], ["O", 0.7229, 0.0643, 0.3425], ["O", 0.1924, 0.9893, 0.7879], ["O", 0.1619, 0.0044, 0.2804], ["O", 0.3571, 0.706, 0.6125], ["Ta", 0.8039, 0.9654, 0.3111], ["Ti", 0.8868, 0.5401, 0.5583], ["Ta", 0.4838, 0.6425, 0.6096], ["Ta", 0.8438, 0.7675, 0.6186], ["O", 0.1854, 0.2755, 0.385], ["O", 0.6573, 0.2786, 0.7767], ["O", 0.6097, 0.9288, 0.4812], ["O", 0.7896, 0.3383, 0.5859], ["O", 0.2085, 0.9068, 0.6853], ["O", 0.2382, 0.9889, 0.38], ["Ta", 0.2052, 0.2013, 0.2625], ["O", 0.3381, 0.9074, 0.4973], ["O", 0.9331, 0.3023, 0.8149], ["O", 0.1078, 0.2566, 0.7436], ["Ta", 0.3871, 0.5904, 0.8005], ["O", 0.9582, 0.7469, 0.6719], ["O", 0.8575, 0.9335, 0.4661], ["Ti", 0.6584, 0.6117, 0.3552], ["Ta", 0.6035, 0.4153, 0.7685], ["Ti", 0.084, 0.8762, 0.7344], ["O", 0.7927, 0.573, 0.5053], ["O", 0.9927, 0.7342, 0.5791], ["O", 0.9584, 0.2206, 0.4439], ["Ta", 0.2294, 0.9646, 0.4507], ["Ta", 0.5608, 0.4688, 0.492], ["Ti", 0.1308, 0.0034, 0.8476], ["O", 0.4165, 0.9629, 0.2965], ["O", 0.1721, 0.651, 0.6914], ["O", 0.6598, 0.7024, 0.6427], ["O", 0.2811, 0.413, 0.8415], ["O", 0.4696, 0.4952, 0.3641], ["Ta", 0.7479, 0.9416, 0.5252], ["O", 0.1925, 0.1877, 0.1973], ["O", 0.0419, 0.812, 0.4699], ["O", 0.7371, 0.261, 0.4543], ["O", 0.5675, 0.3407, 0.5383], ["O", 0.6941, 0.6795, 0.9007], ["O", 0.481, 0.7626, 0.7599], ["O", 0.403, 0.1481, 0.4612], ["O", 0.2603, 0.8611, 0.5916], ["O", 0.6796, 0.7739, 0.3292], ["Ta", 0.5648, 0.2012, 0.4228], ["O", 0.4267, 0.2893, 0.7286], ["O", 0.5943, 0.402, 0.4324], ["O", 0.1185, 0.7329, 0.322], ["O", 0.432, 0.6852, 0.412], ["O", 0.1452, 0.3889, 0.5557], ["O", 0.6877, 0.9784, 0.255], ["O", 0.9933, 0.5342, 0.622], ["Ta", 0.4279, 0.8267, 0.4472], ["O", 0.7425, 0.5573, 0.8115], ["O", 0.9641, 0.4513, 0.5173], ["O", 0.7599, 0.5436, 0.6115], ["O", 0.4867, 0.72, 0.8528], ["O", 0.1762, 0.4788, 0.4517], ["Ta", 0.3501, 0.2952, 0.6671], ["O", 0.1899, 0.5264, 0.783], ["O", 0.855, 0.1266, 0.547], ["Ta", 0.9711, 0.1038, 0.6894], ["O", 0.4716, 0.3196, 0.8368], ["O", 0.9756, 0.1114, 0.2696], ["O", 0.8957, 0.9542, 0.6389], ["O", 0.8098, 0.6898, 0.4006], ["O", 0.8874, 0.8458, 0.2664], ["O", 0.9638, 0.2427, 0.6389], ["O", 0.6509, 0.2317, 0.2583], ["O", 0.2919, 0.0778, 0.8859], ["O", 0.9851, 0.833, 0.8647], ["Ti", 0.0357, 0.1226, 0.4186], ["Ti", 0.6094, 0.0641, 0.2898], ["O", 0.9811, 0.9678, 0.7311], ["Ti", 0.5775, 0.2261, 0.5895], ["O", 0.821, 0.8151, 0.5494], ["Ta", 0.8474, 0.7519, 0.4677], ["H", 0.202, 0.4343, 0.2972], ["H", 0.9916, 0.8949, 0.2671], ["H", 0.8513, 0.7467, 0.2719], ["H", 0.946, 0.13, 0.2375], ["H", 0.4017, 0.3481, 0.8436], ["H", 0.6026, 0.6718, 0.8993], ["H", 0.2939, 0.0756, 0.9224], ["H", 0.4343, 0.2265, 0.852]]}, "structure_after_r2scan": {"lattice_angstrom": [[11.0, 0.0, 0.0], [-5.5, 9.526, 0.0], [0.0, 0.0, 26.39]], "sites_fractional": [["Mo", 0.1687, 0.6713, 0.0534], ["S", 0.8353, 0.3379, 0.9943], ["S", 0.8353, 0.3374, 0.1128], ["Mo", 0.3352, 0.0042, 0.0535], ["S", 0.0014, 0.6711, 0.9944], ["S", 0.0022, 0.6707, 0.113], ["Mo", 0.1691, 0.172, 0.0537], ["S", 0.8363, 0.839, 0.995], ["S", 0.8351, 0.8379, 0.1132], ["Mo", 0.3357, 0.505, 0.0528], ["S", 0.0021, 0.1712, 0.9944], ["S", 0.0024, 0.172, 0.1128], ["Mo", 0.5023, 0.8383, 0.0534], ["S", 0.1682, 0.5047, 0.9939], ["S", 0.1694, 0.5046, 0.1124], ["Mo", 0.5022, 0.3382, 0.0533], ["S", 0.1668, 0.0037, 0.9951], ["S", 0.1687, 0.0043, 0.1126], ["Mo", 0.6691, 0.6715, 0.0535], ["S", 0.3354, 0.3377, 0.9938], ["S", 0.3368, 0.3401, 0.1118], ["Mo", 0.8356, 0.005, 0.0539], ["S", 0.503, 0.6721, 0.9942], ["S", 0.5017, 0.6711, 0.1124], ["Mo", 0.6688, 0.1712, 0.0535], ["S", 0.3353, 0.8379, 0.9942], ["S", 0.3354, 0.8378, 0.1127], ["Mo", 0.8353, 0.5042, 0.0537], ["S", 0.5022, 0.1713, 0.9943], ["S", 0.5018, 0.1713, 0.1127], ["Mo", 0.0015, 0.8372, 0.054], ["S", 0.6692, 0.5045, 0.9946], ["S", 0.6685, 0.5044, 0.1128], ["Mo", 0.002, 0.338, 0.0534], ["S", 0.6694, 0.0048, 0.9943], ["S", 0.6684, 0.0047, 0.1128], ["Ti", 0.5772, 0.3267, 0.2946], ["Ti", 0.8042, 0.724, 0.8447], ["O", 0.358, 0.7001, 0.5118], ["Ti", 0.2748, 0.503, 0.5113], ["Ti", 0.1251, 0.6279, 0.3744], ["Ta", 0.3041, 0.4679, 0.3978], ["O", 0.911, 0.4233, 0.719], ["O", 0.2351, 0.7712, 0.4185], ["O", 0.7072, 0.4941, 0.7085], ["O", 0.3711, 0.4326, 0.4674], ["O", 0.496, 0.0057, 0.4123], ["O", 0.7571, 0.8344, 0.808], ["O", 0.9379, 0.0151, 0.3638], ["O", 0.3904, 0.4784, 0.6563], ["O", 0.6892, 0.5208, 0.3061], ["Ti", 0.2385, 0.9237, 0.3173], ["Ti", 0.6125, 0.8669, 0.8083], ["O", 0.212, 0.5337, 0.3517], ["O", 0.5024, 0.5282, 0.7754], ["Ti", 0.0742, 0.5723, 0.7449], ["O", 0.401, 0.2663, 0.2761], ["O", 0.5339, 0.0537, 0.5726], ["O", 0.6476, 0.2528, 0.6601], ["O", 0.1596, 0.1686, 0.6627], ["O", 0.6379, 0.6658, 0.4788], ["Ti", 0.9344, 0.3724, 0.4536], ["Ta", 0.1272, 0.7488, 0.6393], ["O", 0.4216, 0.2292, 0.6194], ["O", 0.2113, 0.3722, 0.2725], ["Ta", 0.8014, 0.4307, 0.6621], ["Ti", 0.9569, 0.3037, 0.5796], ["Ti", 0.7745, 0.2019, 0.7779], ["O", 0.5664, 0.2365, 0.3538], ["O", 0.8237, 0.1155, 0.7283], ["O", 0.5935, 0.8345, 0.5732], ["O", 0.6633, 0.0501, 0.8162], ["Ti", 0.4084, 0.8623, 0.5614], ["O", 0.0689, 0.1331, 0.8425], ["Ta", 0.1038, 0.2982, 0.8104], ["O", 0.1391, 0.0752, 0.4598], ["O", 0.4519, 0.5292, 0.5538], ["O", 0.9605, 0.4947, 0.4024], ["O", 0.04, 0.7071, 0.7664], ["O", 0.7202, 0.0653, 0.3426], ["O", 0.1974, 0.994, 0.7879], ["O", 0.1567, 0.0018, 0.281], ["O", 0.3576, 0.7058, 0.6132], ["Ta", 0.8002, 0.965, 0.3112], ["Ti", 0.8876, 0.542, 0.5584], ["Ta", 0.4827, 0.6402, 0.611], ["Ta", 0.8442, 0.7687, 0.6194], ["O", 0.1837, 0.2749, 0.3856], ["O", 0.6624, 0.282, 0.7766], ["O", 0.6075, 0.9301, 0.4832], ["O", 0.7923, 0.3408, 0.5862], ["O", 0.2109, 0.9097, 0.6858], ["O", 0.2379, 0.9919, 0.3806], ["Ta", 0.2015, 0.198, 0.2617], ["O", 0.3379, 0.9071, 0.498], ["O", 0.934, 0.3024, 0.8171], ["O", 0.1091, 0.2577, 0.7441], ["Ta", 0.3897, 0.5917, 0.8007], ["O", 0.9602, 0.7488, 0.672], ["O", 0.8562, 0.9343, 0.4669], ["Ti", 0.6572, 0.6141, 0.3558], ["Ta", 0.6064, 0.4179, 0.7687], ["Ti", 0.0878, 0.8795, 0.7357], ["O", 0.7909, 0.5742, 0.5062], ["O", 0.9944, 0.7362, 0.5795], ["O", 0.9575, 0.2205, 0.4451], ["Ta", 0.2289, 0.966, 0.4511], ["Ta", 0.5602, 0.4714, 0.4936], ["Ti", 0.1351, 0.0067, 0.8481], ["O", 0.414, 0.9633, 0.2974], ["O", 0.1755, 0.6526, 0.6907], ["O", 0.6597, 0.7019, 0.6434], ["O", 0.2849, 0.4147, 0.8412], ["O", 0.4686, 0.4955, 0.3649], ["Ta", 0.7472, 0.9418, 0.5261], ["O", 0.1933, 0.1853, 0.1967], ["O", 0.0414, 0.8124, 0.4707], ["O", 0.7376, 0.2645, 0.4546], ["O", 0.5697, 0.3416, 0.5391], ["O", 0.6946, 0.679, 0.8995], ["O", 0.4841, 0.7649, 0.7603], ["O", 0.4012, 0.1494, 0.4627], ["O", 0.2626, 0.8634, 0.5919], ["O", 0.6748, 0.7753, 0.3307], ["Ta", 0.5638, 0.2046, 0.4242], ["O", 0.4282, 0.2896, 0.7294], ["O", 0.5922, 0.4038, 0.434], ["O", 0.1175, 0.7342, 0.3231], ["O", 0.4284, 0.6843, 0.4135], ["O", 0.1444, 0.3901, 0.557], ["O", 0.6852, 0.9784, 0.2554], ["O", 0.9943, 0.5365, 0.6223], ["Ta", 0.4275, 0.8289, 0.4476], ["O", 0.7474, 0.56, 0.8109], ["O", 0.9649, 0.4539, 0.5176], ["O", 0.7618, 0.5452, 0.6118], ["O", 0.4886, 0.7222, 0.8529], ["O", 0.1736, 0.4776, 0.4526], ["Ta", 0.3491, 0.2923, 0.6683], ["O", 0.1921, 0.5272, 0.7828], ["O", 0.8538, 0.127, 0.5482], ["Ta", 0.9708, 0.1034, 0.691], ["O", 0.4773, 0.3231, 0.8372], ["O", 0.9731, 0.1081, 0.2693], ["O", 0.8935, 0.9544, 0.6405], ["O", 0.8091, 0.6908, 0.4012], ["O", 0.8804, 0.842, 0.2671], ["O", 0.9635, 0.2427, 0.6402], ["O", 0.6501, 0.2341, 0.2606], ["O", 0.2998, 0.0834, 0.8844], ["O", 0.9891, 0.8363, 0.8636], ["Ti", 0.0337, 0.1223, 0.4188], ["Ti", 0.6066, 0.0645, 0.2899], ["O", 0.9807, 0.9669, 0.7323], ["Ti", 0.5776, 0.227, 0.5903], ["O", 0.8217, 0.8162, 0.5502], ["Ta", 0.8473, 0.7533, 0.4681], ["H", 0.1967, 0.4303, 0.2965], ["H", 0.9844, 0.8901, 0.2672], ["H", 0.8428, 0.7422, 0.2712], ["H", 0.9434, 0.1272, 0.2372], ["H", 0.4081, 0.3524, 0.8445], ["H", 0.6054, 0.6765, 0.9013], ["H", 0.3147, 0.0759, 0.92], ["H", 0.438, 0.2287, 0.8519]]}, "definitions": "The barrier for holes is the channel's valence edge less the insulator's, and that for electrons is the insulator's conduction edge less the channel's. By our own rule, the glass's valence edge passes over one filled level for every 20 anions, which in oxides usually puts it 0.2 to 0.7 eV under the highest, and with nitrogen can put it further. Its conduction edge passes over up to as many empty levels that are spread over fewer than ten atoms.", "run_times": ["r²SCAN and HSE06 on the channel in our DFT code, 2 runs (3 to 12 atoms): 8 to 30 s each on 16 vCPUs (AMD EPYC, Intel Xeon).", "melt, quench and vibrations of the glass with PET-MAD, 6 runs (104 atoms): 1,567 to 2,513 s each on 4 vCPUs (AMD EPYC).", "r²SCAN relaxation of the glass in our DFT code, 6 runs (104 atoms): 155 to 322 s each on 16 vCPUs (AMD EPYC, Intel Xeon).", "levels of the glass in our DFT code, once with HSE06 and twice with dielectric-dependent PBE0, 6 runs (104 atoms): 269 to 443 s each on 16 vCPUs (AMD EPYC, Intel Xeon).", "melt and quench of the film with PET-MAD, 16 runs (129 atoms): 1,943 to 2,705 s each on 4 vCPUs (AMD EPYC).", "relaxation of the sheet on the film with PET-MAD and D3, 16 runs (165 atoms): 451 to 727 s each on 4 vCPUs (AMD EPYC).", "r²SCAN+rVV10 relaxation of the stack in our DFT code, 16 runs (165 atoms): 68 to 344 s each on 16 vCPUs (AMD EPYC, Intel Xeon)."]}